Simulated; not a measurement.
{"formula": "FeBO3", "space_group": "R-3c", "property": "relaxed structure and ground state", "method": {"name": "PBEsol", "program": "VASP 6.6.1", "in_general": "The crystal is relaxed with density functional theory in VASP, a plane-wave PAW code, using PBEsol, a GGA functional, with spin. DFT starts from a learned potential's guess (PET-MAD or PET-OMat) where that lies near the starting structure, and from the starting structure too where the guess goes far. A few collinear magnetic orders are tried wherever a moment survives, and the relaxation keeps the starting symmetry unless such an order lowers it. All this is at 0 K, for perfectly ordered crystals, without zero-point energy, spin–orbit coupling, a Hubbard U or long-range dispersion forces. VASP gives the energies, forces and stresses, and our own optimiser moves the atoms and the cell, with the stress corrected for the finite cutoff."}, "caution": "Some of these results are doubtful; see the notes after them.", "structure": {"cell": {"a": 4.61, "c": 14.352}, "sites": [["Fe", "6b", 0, 0, 0], ["B", "6a", 0, 0, 0.25], ["O", "18e", 0.2996, 0, 0.25]], "relaxed_in": "PBEsol", "starting_structure": "a measured one from the Crystallography Open Database", "before_relaxation": {"space_group": "R-3c", "cell": {"a": 4.626, "c": 14.493}, "sites": [["Fe", "6b", 0, 0, 0], ["B", "6a", 0, 0, 0.25], ["O", "18e", 0.2981, 0, 0.25]]}}, "values": {"volume_Å3_per_atom": 8.81, "density_g_per_cm3": 4.32, "formation_energy_eV_per_atom": -1.819, "band_gap_eV": 0.68, "least_direct_gap_eV": 0.68, "magnetic_order": "antiferromagnetic", "net_spin_moment_μB_per_formula_unit": 0.0, "largest_atomic_spin_moment_μB": 3.62}, "measured": ["Measured at an unlisted temperature: a = 4.626 Å and c = 14.493 Å (Diehl, Solid State Communications, 1975; COD 1511131). The relaxed volume is 1.7% smaller. In the measured cell, the relaxed fractional coordinates put every atom within 0.01 Å of its measured place."], "notes_on_the_results": {"notes": ["Relaxed FeBO₃: space group R-3c, 10 atoms in the primitive cell, 8.81 Å³ per atom, 4.32 g/cm³", "Neighbours: Fe has 6 O at 2.01 Å [FeO₆ octahedron]. B has 3 O at 1.38 Å. O has 1 B at 1.38 Å and 2 Fe at 2.01 Å. The shortest Fe–Fe distance is 3.58 Å.", "Formation energy: −1.819 eV per atom, from hcp Fe (space group P6_3/mmc, antiferromagnetic in PBEsol, unlike the real metal; PBEsol puts this form 36 meV per atom lower than bcc Fe), α-rhombohedral B (space group R-3m) and O₂ molecules.", "Magnetism: undecided, since the states that were compared may fill their orbitals differently. The results here are for the one that ends lowest, which is antiferromagnetic, with no net moment. Spins are opposed in all of the Fe–Fe pairs at 3.58 Å and in none at 4.61 Å. The spins form alternating (001) layers, 2.4 Å apart. The moments within atomic spheres, whose radii are about 0.4 of each atom's shortest bond and so grow with it, are Fe ±3.62 μB.", "This is the lowest state found from 11 collinear starts. On the structure relaxed from parallel spins, rougher runs with fewer k-points give the states these energies in meV per Fe, by the share of Fe–Fe pairs that are opposed: this order (all at 3.60 Å and none at 4.64 Å), −294; 2/3 at 3.60 Å and 2/3 at 4.64 Å, −212; half at 3.60 Å and 2/3 at 4.64 Å, −190; half at 3.60 Å and none at 4.64 Å, −173; parallel, 0. With each relaxed and with the full k-points, this state lies 306 meV per Fe below parallel spins. The list leaves out further states, from −145 up. In the list, the state at 0 is a metal.", "The starting symmetry leaves electrons in a partly filled degenerate level, which this order's lower symmetry splits. Parallel spins weren't found with it split alike, so the difference between the two isn't a coupling of spins alone, and isn't counted as one.", "Band gap (PBEsol): 0.68 eV, direct, at the zone-boundary point k = (0.5, 0, 0.5). Here k is in the reciprocal axes of the conventional cell."]}, "run_times": {"this_calculation": ["VASP, PBEsol single point, 13 runs (10 atoms): from 24 s (4×4×4 k-mesh, spin-polarised, light settings) to 99 s (231 k-points, spin-polarised) on 16 vCPUs, summing to 9.6 min.", "VASP, PBEsol single point, 4 runs (20 atoms, spin-polarised, light settings): from 53 s (98 k-points) to 90 s (100 k-points) on 32 vCPUs, summing to 5.0 min.", "The learned potential PET-OMat, finite-difference Hessian to precondition DFT's relaxation, 8 runs (10 atoms): 7 to 9 s each on 4 vCPUs (Intel Xeon), summing to 62 s.", "VASP, PBEsol relaxation, 8 runs (10 atoms): from 53 s (320 k-points, 3 steps) to 6.5 min (245 k-points, spin-polarised, 6 steps) on 16 vCPUs, summing to 25 min.", "VASP, PBEsol single point with band energies (10 atoms, 245 k-points, bands at 281 k-points, spin-polarised): 4.0 min on 16 vCPUs (AMD EPYC).", "Together these used 13 vCPU-hours."]}}